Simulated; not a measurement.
{"formula": "KPbPO4", "space_group": "Pnma", "property": "relaxed structure and formation energy", "method": {"name": "r²SCAN", "program": "dft", "known_error": "On oxides and halides in our tests, it missed measured formation enthalpies by 0.07 eV per atom and volumes by 1% on average. Its competing phases and elements may have used any of our builds. Put on one zero, their energies agreed within 0.13 meV per atom in nine of ten, but about one magnetic run in fifty ended in another state."}, "notes": ["A learned potential took the relaxation's first steps, and DFT finished it. No distortion of lower symmetry was looked for, except any that an order of spins or orbitals brings, so the crystal may be unstable against one.", "The values with spin–orbit coupling rest on a further run, with no atom moved. All the others leave it out. In our tests on four compounds of Pb, formation energies lay 0.12 eV per atom below measured enthalpies on average without the coupling, and 0.03 below with it.", "The hull is built from a list of measured and predicted phases of these elements, in the same method. Most of those were relaxed by a learned potential and then loosely by DFT, which in a few left the potential's cell as it was.", "Without spin–orbit coupling, which lowers free atoms of Tl, Pb, Bi and Po, the cohesive energy is too high.", "A label such as O1 counts that element's sites, in the structure's order.", "The formation energy is relative to bcc K, fcc Pb, black P (measured enthalpies usually start from red P or else from white P, which lies higher) and O₂ molecules.", "Our list of phases has no other structure of this formula, so none was compared.", "The gap in r²SCAN is typically 20 to 30% too narrow, by our tests.", "With spin–orbit coupling a gap in r²SCAN is usually too narrow, so it needn't be nearer the real one than the gap without."], "values": {"formation_energy_eV_per_atom": -2.223, "energy_above_hull_meV_per_atom": 0, "cohesive_energy_eV_per_atom": 4.85, "band_gap_eV": 4.52, "gap_is_direct": false, "least_direct_gap_eV": 4.54, "density_g_per_cm3": 5.37, "volume_Å3_per_atom": 15.08, "magnetic_order": "none", "formation_energy_with_spin_orbit_eV_per_atom": -2.174, "band_gap_with_spin_orbit_eV": 4.14, "least_direct_gap_with_spin_orbit_eV": 4.15, "dimensions_of_bonding": 3, "is_polar": false, "nearest_neighbours_Å": {"P–O": 1.54, "Pb–O": 2.45, "K–O": 2.65}, "neighbours": {"K": "10 O at 2.65 to 3.27 Å [1 more O at 3.76 Å]", "Pb": "7 O at 2.45 to 2.93 Å [2 more O at 3.11 Å]", "P": "4 O (1 at 1.54 and 3 at 1.55 Å)", "O1": "1 P at 1.55 Å, 1 Pb at 2.45 Å and 1 K at 2.65 Å", "O2": "1 P at 1.54 Å, 2 Pb at 2.70 and 2.93 Å and 3 K (2 at 2.87 and 1 at 2.88 Å)", "O3": "1 P at 1.55 Å, 2 Pb at 2.47 and 2.85 Å and 3 K (1 at 2.97, 1 at 2.98 and 1 at 3.27 Å)"}, "shortest_distances_of_other_pairs_Å": {"Pb–P": 3.14, "K–P": 3.28, "K–Pb": 3.7, "Pb–Pb": 3.93, "K–K": 3.95}, "lowest_mixture_of_other_formulas": [{"formula": "KPb4(PO4)3", "space_group": "P6_3", "share_of_atoms": 0.714, "formation_energy_eV_per_atom": -2.136, "structure_is_by_analogy": true}, {"formula": "K3PO4", "space_group": "Pnma", "share_of_atoms": 0.286, "formation_energy_eV_per_atom": -2.393, "structure_is_from": "the Materials Project"}], "energy_above_that_mixture_meV_per_atom": -13}, "structure": {"cell": {"a": 7.453, "b": 5.674, "c": 9.983}, "sites": [["K", "4c", 0.1496, 0.25, 0.0811], ["Pb", "4c", 0.492, 0.25, 0.8131], ["P", "4c", 0.2094, 0.25, 0.4178], ["O", "4c", 0.0036, 0.25, 0.4417], ["O", "4c", 0.3073, 0.25, 0.5538], ["O", "8d", 0.2392, 0.527, 0.8368]], "relaxed_in": "r²SCAN", "before_relaxation": {"source": "a guess, made by putting other elements into another crystal's structure, and relaxing or resizing it with learned potentials", "space_group": "Pnma", "cell": {"a": 7.485, "b": 5.662, "c": 10.026}, "sites": [["K", "4c", 0.1536, 0.25, 0.0774], ["Pb", "4c", 0.4975, 0.25, 0.8115], ["P", "4c", 0.2059, 0.25, 0.4162], ["O", "4c", 0.0018, 0.25, 0.4447], ["O", "4c", 0.3097, 0.25, 0.5493], ["O", "8d", 0.2466, 0.5256, 0.8346]]}}, "notes_on_the_results": {"notes": ["Through its 7 O, Pb shares faces with 2 Pb, an edge with 1 P, and corners with 5 P. Through its 4 O, P shares an edge with 1 Pb, and corners with 5 Pb. That count leaves out K.", "The relaxed crystal is itself among the listed phases, one built by analogy with a form of KSrPO₄.", "No moments survive from a start with parallel spins.", "The band gap is indirect, from the zone-boundary point k = (0, 0.5, 0) to the zone-boundary point k = (0, 0.5, 0.5). The least direct gap lies at the zone-boundary point k = (0, 0.5, 0.5). Here k is in the reciprocal axes of the conventional cell."]}, "run_times": {"relaxation_and_ground_state": ["The learned potential PET-MAD, first guess at the structure, which DFT may not use (28 atoms): 10 s on 4 vCPUs (AMD EPYC).", "r²SCAN single point, 2 runs (28 atoms): 23 s (18 k-points) and 39 s (24 k-points, spin-polarised) on 4 vCPUs (Intel Xeon).", "r²SCAN single point (28 atoms, 90 k-points): 15 s on 16 vCPUs (Intel Xeon).", "r²SCAN relaxation (28 atoms, 24 k-points, 7 steps): 14 s on 16 vCPUs (Intel Xeon).", "r²SCAN single point with band energies, 2 runs (28 atoms, 24 k-points): 11 s (bands at 26 k-points) and 21 s (bands at 58 k-points) on 16 vCPUs (Intel Xeon).", "r²SCAN+SOC single point with band energies, 2 runs (28 atoms, 18 k-points): 17 s (bands at 13 k-points) and 24 s (with a search for the band edges over many further k-points) on 16 vCPUs.", "Together these used 32 vCPU-minutes."]}}